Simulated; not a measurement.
{"material": "Ru(0001) on NbC(110) (rock salt structure)", "family": "metal films on conducting carbides and nitrides", "design": {"metal": "Ru(0001)", "substrate": "NbC(110)"}, "interface": "Ru(0001) on NbC(110) (rock salt structure)", "metal_structure": "hcp", "model": "A clean film on a clean face, at 0 K. It is strained to a common cell with at least six of its atoms to a layer, and never to a smaller one or a multiple of that, even where the two lattices match, so it usually meets the face at many different sites. The work of adhesion is the work to part them, or twice the metal's surface energy if that is less. The contact angle follows from it by the Young–Dupré equation.", "method": "r²SCAN+rVV10 with PAW at 450 eV, in the DFT code. The learned potential PET-MAD searched for the face's reconstruction and the film's placing, and DFT relaxed the lowest that it found, with the ceramic's lower half held and the film's outer layers rigid. There is no dipole correction. Each material's crystal and surface energy, and an insulator's band edges, were calculated once beforehand, and aren't among this design's timed runs.", "check_against_measurements": {"summary": "The work of adhesion was compared with published wetting, mostly read at second hand (Samsonov 1980, Xiao 1996, Nicholas 1998, Frage 2002, and others). Nearly all is of liquid drops, whose works were divided by 0.78, the median ratio of the liquids' measured tensions to the calculated surface energies. Only six pairs on these crystals were scored, too few for a verdict. Changes between Ag, Cu, Co and Ni on TiN were 0.89 J/m² off, against 1.68 for predicting none. The one change of substrate was 2.7 J/m² off, against a single doubtful angle for Co on ZrN, so the least change is supported only for a change of metal. On TiN and TiC, Ag, Cu, Co and Sn came out 0.5 to 1.2 J/m² too high. Pairs that reacted in the laboratory or were disputed were left out, though some are allowed here, such as Co on TiC. The angle was not scored, and the height is unchecked. Those six are all on the rock salt structure. Two that were found later, Cu on Mo₂C and Ag on Ti₂SnC, were missed by 0.1 and 0.2 J/m². The second was calculated to wet fully, so its value is just twice silver's surface energy. The other structures are unchecked, as are films of Sb, Bi and compounds.", "properties": {"work of adhesion": {"bar": "missed, with an error in a change of 1.30 J/m² where at most 0.45 was allowed, on 4 independent changes where 8 were needed", "least_change_taken_as_resolved": "1.5 J/m²"}}}, "work_of_adhesion_J_per_m2": 4.9, "work_to_part_J_per_m2": 4.9, "work_to_part_before_sides_relax_J_per_m2": 6.66, "work_to_part_by_PET_MAD_J_per_m2": 4.22, "contact_angle_degrees": 59, "metal_surface_energy_J_per_m2": 3.24, "ceramic_surface_energy_mean_of_both_faces_J_per_m2": 3.48, "first_layer_above_highest_ceramic_atom_angstrom": 2.0, "first_layer_to_nearest_ceramic_atom": {"Ru–Nb": {"least_angstrom": 2.54, "mean_angstrom": 2.83}, "Ru–C": {"least_angstrom": 1.94, "mean_angstrom": 2.7}}, "area_angstrom2": 85.0, "film_principal_strains": [0.0062, -0.0415], "angle_as_laid_between_film_shortest_in_plane_bond_and_face_shortest_repeat_degrees": 0.0, "k_mesh": [6, 2, 1], "structure_relaxed_by_PET_MAD": {"cell_angstrom": [[0.0, 4.475, 0.0], [-18.987, 0.0, 0.0], [0.0, 0.0, 27.695]], "elements": ["Nb", "Nb", "Nb", "Nb", "Nb", "Nb", "C", "C", "C", "C", "C", "C", "Nb", "Nb", "Nb", "Nb", "Nb", "Nb", "C", "C", "C", "C", "C", "C", "Nb", "Nb", "Nb", "Nb", "Nb", "Nb", "C", "C", "C", "C", "C", "C", "Nb", "Nb", "Nb", "Nb", "Nb", "Nb", "C", "C", "C", "C", "C", "C", "Nb", "Nb", "Nb", "Nb", "Nb", "Nb", "C", "C", "C", "C", "C", "C", "Nb", "Nb", "Nb", "Nb", "Nb", "Nb", "C", "C", "C", "C", "C", "C", "Ru", "Ru", "Ru", "Ru", "Ru", "Ru", "Ru", "Ru", "Ru", "Ru", "Ru", "Ru", "Ru", "Ru", "Ru", "Ru", "Ru", "Ru", "Ru", "Ru", "Ru", "Ru", "Ru", "Ru", "Ru", "Ru", "Ru", "Ru", "Ru", "Ru", "Ru", "Ru", "Ru", "Ru", "Ru", "Ru", "Ru", "Ru", "Ru", "Ru", "Ru", "Ru", "Ru", "Ru", "Ru", "Ru", "Ru", "Ru", "Ru", "Ru", "Ru", "Ru", "Ru", "Ru", "Ru", "Ru"], "positions_angstrom": [[-14.24, 2.238, 5.678], [-11.076, 2.238, 5.678], [-7.911, 2.238, 5.678], [-4.747, 2.238, 5.678], [-1.582, 2.238, 5.678], [-17.405, 2.238, 5.678], [-14.24, 0.0, 5.5], [-11.076, 0.0, 5.5], [-7.911, 0.0, 5.5], [-4.747, 0.0, 5.5], [-1.582, 0.0, 5.5], [-17.405, 0.0, 5.5], [-15.823, 0.0, 6.98], [-12.658, 0.0, 6.98], [-9.494, 0.0, 6.98], [-6.329, 0.0, 6.98], [-3.165, 0.0, 6.98], [-0.0, 0.0, 6.98], [-15.822, 2.238, 7.043], [-12.658, 2.238, 7.043], [-9.493, 2.238, 7.043], [-6.329, 2.238, 7.043], [-3.164, 2.238, 7.043], [-18.987, 2.238, 7.043], [-14.24, 2.238, 8.652], [-11.076, 2.238, 8.652], [-7.911, 2.238, 8.652], [-4.747, 2.238, 8.652], [-1.582, 2.238, 8.652], [-17.405, 2.238, 8.652], [-14.24, 0.0, 8.652], [-11.076, 0.0, 8.652], [-7.911, 0.0, 8.652], [-4.747, 0.0, 8.652], [-1.582, 0.0, 8.652], [-17.405, 0.0, 8.652], [-15.831, 0.004, 10.201], [-12.653, 0.003, 10.201], [-9.483, 0.004, 10.243], [-6.345, 0.004, 10.259], [-3.152, 0.005, 10.259], [-0.015, 0.005, 10.244], [-15.829, 2.238, 10.223], [-12.652, 2.237, 10.223], [-9.505, 2.238, 10.247], [-6.358, 2.239, 10.243], [-3.138, 2.24, 10.243], [0.01, 2.24, 10.248], [-14.242, 2.236, 11.79], [-11.052, 2.237, 11.852], [-7.897, 2.239, 11.846], [-4.749, 2.24, 11.778], [-1.605, 2.242, 11.843], [-17.435, 2.24, 11.85], [-14.241, -0.003, 11.816], [-11.078, -0.002, 11.866], [-7.919, -0.0, 11.919], [-4.749, 0.001, 11.884], [-1.578, 0.002, 11.92], [-17.405, 0.001, 11.867], [-15.794, -0.002, 13.311], [-12.688, -0.004, 13.313], [-9.51, 0.001, 13.385], [-6.316, 0.001, 13.381], [-3.181, 0.003, 13.38], [-18.973, 0.007, 13.384], [-15.741, 2.234, 13.366], [-12.741, 2.234, 13.366], [-9.664, 2.238, 13.47], [-6.326, 2.239, 13.342], [-3.171, 2.24, 13.34], [0.174, 2.243, 13.473], [-23.733, 4.494, 15.848], [-20.997, 4.487, 15.872], [-18.274, 4.468, 15.883], [-15.598, 4.465, 15.842], [-12.875, 4.467, 15.843], [-10.203, 4.47, 15.883], [-7.482, 4.488, 15.872], [-22.367, 6.725, 15.277], [-19.667, 6.708, 15.246], [-17.003, 6.698, 14.932], [-14.24, 6.7, 14.854], [-11.471, 6.703, 14.928], [-8.809, 6.712, 15.244], [-25.093, 6.725, 15.279], [-25.089, 4.412, 18.021], [-22.373, 4.412, 18.021], [-19.637, 4.42, 18.025], [-16.92, 4.432, 18.021], [-14.237, 4.438, 17.998], [-11.552, 4.434, 18.023], [-8.837, 4.421, 18.025], [-23.73, 6.647, 17.616], [-21.032, 6.653, 17.61], [-18.298, 6.676, 17.478], [-15.593, 6.69, 17.386], [-12.879, 6.691, 17.393], [-10.175, 6.678, 17.477], [-7.442, 6.654, 17.608], [-23.729, 5.187, 20.068], [-21.017, 5.187, 20.068], [-18.304, 5.187, 20.068], [-15.592, 5.187, 20.068], [-12.879, 5.187, 20.068], [-10.167, 5.187, 20.068], [-7.454, 5.187, 20.068], [-22.373, 7.424, 20.068], [-19.66, 7.424, 20.068], [-16.948, 7.424, 20.068], [-14.235, 7.424, 20.068], [-11.523, 7.424, 20.068], [-8.81, 7.424, 20.068], [-25.085, 7.424, 20.068], [-25.085, 4.441, 22.195], [-22.373, 4.441, 22.195], [-19.66, 4.441, 22.195], [-16.948, 4.441, 22.195], [-14.235, 4.441, 22.195], [-11.523, 4.441, 22.195], [-8.81, 4.441, 22.195], [-23.729, 6.678, 22.195], [-21.016, 6.678, 22.195], [-18.304, 6.678, 22.195], [-15.592, 6.678, 22.195], [-12.879, 6.678, 22.195], [-10.167, 6.678, 22.195], [-7.454, 6.678, 22.195]]}, "structure_relaxed_by_DFT": {"cell_angstrom": [[0.0, 4.475, 0.0], [-18.987, 0.0, 0.0], [0.0, 0.0, 27.695]], "elements": ["Nb", "Nb", "Nb", "Nb", "Nb", "Nb", "C", "C", "C", "C", "C", "C", "Nb", "Nb", "Nb", "Nb", "Nb", "Nb", "C", "C", "C", "C", "C", "C", "Nb", "Nb", "Nb", "Nb", "Nb", "Nb", "C", "C", "C", "C", "C", "C", "Nb", "Nb", "Nb", "Nb", "Nb", "Nb", "C", "C", "C", "C", "C", "C", "Nb", "Nb", "Nb", "Nb", "Nb", "Nb", "C", "C", "C", "C", "C", "C", "Nb", "Nb", "Nb", "Nb", "Nb", "Nb", "C", "C", "C", "C", "C", "C", "Ru", "Ru", "Ru", "Ru", "Ru", "Ru", "Ru", "Ru", "Ru", "Ru", "Ru", "Ru", "Ru", "Ru", "Ru", "Ru", "Ru", "Ru", "Ru", "Ru", "Ru", "Ru", "Ru", "Ru", "Ru", "Ru", "Ru", "Ru", "Ru", "Ru", "Ru", "Ru", "Ru", "Ru", "Ru", "Ru", "Ru", "Ru", "Ru", "Ru", "Ru", "Ru", "Ru", "Ru", "Ru", "Ru", "Ru", "Ru", "Ru", "Ru", "Ru", "Ru", "Ru", "Ru", "Ru", "Ru"], "positions_angstrom": [[-14.24, 2.238, 5.678], [-11.076, 2.238, 5.678], [-7.911, 2.238, 5.678], [-4.747, 2.238, 5.678], [-1.582, 2.238, 5.678], [-17.405, 2.238, 5.678], [-14.24, 0.0, 5.5], [-11.076, 0.0, 5.5], [-7.911, 0.0, 5.5], [-4.747, 0.0, 5.5], [-1.582, 0.0, 5.5], [-17.405, 0.0, 5.5], [-15.823, 0.0, 6.98], [-12.658, 0.0, 6.98], [-9.494, 0.0, 6.98], [-6.329, 0.0, 6.98], [-3.165, 0.0, 6.98], [-0.0, 0.0, 6.98], [-15.822, 2.238, 7.043], [-12.658, 2.238, 7.043], [-9.493, 2.238, 7.043], [-6.329, 2.238, 7.043], [-3.164, 2.238, 7.043], [-18.987, 2.238, 7.043], [-14.24, 2.238, 8.652], [-11.076, 2.238, 8.652], [-7.911, 2.238, 8.652], [-4.747, 2.238, 8.652], [-1.582, 2.238, 8.652], [-17.405, 2.238, 8.652], [-14.24, 0.0, 8.652], [-11.076, 0.0, 8.652], [-7.911, 0.0, 8.652], [-4.747, 0.0, 8.652], [-1.582, 0.0, 8.652], [-17.405, 0.0, 8.652], [-15.819, -0.008, 10.21], [-12.662, -0.008, 10.209], [-9.499, -0.007, 10.252], [-6.339, -0.003, 10.262], [-3.154, -0.004, 10.263], [0.006, -0.008, 10.252], [-15.82, 2.23, 10.226], [-12.661, 2.23, 10.226], [-9.509, 2.231, 10.231], [-6.351, 2.235, 10.232], [-3.144, 2.234, 10.232], [0.016, 2.23, 10.232], [-14.241, 2.237, 11.792], [-11.057, 2.238, 11.828], [-7.906, 2.238, 11.852], [-4.747, 2.239, 11.823], [-1.589, 2.239, 11.852], [-17.424, 2.239, 11.829], [-14.24, -0.002, 11.826], [-11.083, 0.0, 11.854], [-7.918, 0.001, 11.874], [-4.746, 0.001, 11.862], [-1.575, 0.001, 11.875], [-17.397, 0.001, 11.854], [-15.802, -0.001, 13.302], [-12.678, -0.001, 13.302], [-9.504, 0.003, 13.339], [-6.325, 0.005, 13.336], [-3.168, 0.005, 13.337], [-18.977, 0.003, 13.339], [-15.75, 2.235, 13.393], [-12.728, 2.235, 13.392], [-9.649, 2.238, 13.445], [-6.335, 2.24, 13.326], [-3.158, 2.24, 13.326], [0.157, 2.239, 13.445], [-23.732, 4.497, 15.787], [-20.981, 4.486, 15.81], [-18.263, 4.467, 15.838], [-15.587, 4.472, 15.836], [-12.888, 4.472, 15.835], [-10.212, 4.467, 15.839], [-7.494, 4.486, 15.81], [-22.358, 6.716, 15.25], [-19.677, 6.703, 15.197], [-17.032, 6.696, 14.91], [-14.238, 6.699, 14.819], [-11.444, 6.696, 14.908], [-8.798, 6.703, 15.195], [-25.105, 6.716, 15.25], [-25.089, 4.407, 17.965], [-22.374, 4.406, 17.965], [-19.632, 4.415, 17.977], [-16.922, 4.426, 17.981], [-14.237, 4.428, 17.976], [-11.553, 4.426, 17.981], [-8.843, 4.416, 17.977], [-23.731, 6.654, 17.612], [-21.044, 6.66, 17.606], [-18.33, 6.68, 17.514], [-15.598, 6.697, 17.462], [-12.877, 6.698, 17.462], [-10.146, 6.681, 17.513], [-7.431, 6.66, 17.605], [-23.731, 5.175, 19.987], [-21.018, 5.175, 19.987], [-18.306, 5.175, 19.987], [-15.594, 5.175, 19.987], [-12.881, 5.175, 19.987], [-10.169, 5.175, 19.987], [-7.456, 5.175, 19.987], [-22.375, 7.413, 19.987], [-19.662, 7.413, 19.987], [-16.95, 7.413, 19.987], [-14.237, 7.413, 19.987], [-11.525, 7.413, 19.987], [-8.812, 7.413, 19.987], [-25.087, 7.413, 19.987], [-25.087, 4.429, 22.115], [-22.375, 4.429, 22.115], [-19.662, 4.429, 22.115], [-16.95, 4.429, 22.115], [-14.237, 4.429, 22.115], [-11.525, 4.429, 22.115], [-8.812, 4.429, 22.115], [-23.731, 6.667, 22.115], [-21.018, 6.667, 22.115], [-18.306, 6.667, 22.115], [-15.594, 6.667, 22.115], [-12.881, 6.667, 22.115], [-10.169, 6.667, 22.115], [-7.456, 6.667, 22.115]]}, "run_times": ["search of a film's placings with PET-MAD (128 atoms): 227 s on 16 vCPUs (AMD EPYC).", "r²SCAN+rVV10 relaxation of a slab, 6 runs (56 to 128 atoms): 53 to 1,106 s each on 16 vCPUs (AMD EPYC, Intel Xeon)."]}